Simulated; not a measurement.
{"formula": "MgAl2(AsO4)2(OH)2·8H2O", "space_group": "P-1", "property": "effective masses", "method": {"name": "r²SCAN without spin–orbit coupling or phonons, as the bare bands' conductivity masses, averaged over each edge's carriers at 300 K", "program": "The DFT code and BoltzTraP2 26.3.1", "known_error": "We have no test on bands as narrow as its holes', whose masses depend strongly on the functional, and whose real carriers often hop as small polarons, while in our tests the electrons' masses of 12 semiconductors were 8% off HSE06's."}, "notes": ["A carrier's mass is the harmonic mean over directions.", "The distance to the next band is the least at one k-point, among the states within 0.1 eV of the edge.", "A density-of-states mass gives the effective density of states at 300 K, and can lie under the conductivity mass where a band isn't parabolic.", "Coordinates of k are in the reciprocal axes of the conventional cell.", "The remaining notes are on the crystal's structure and ground state.", "The gap in r²SCAN is typically 20 to 30% too narrow, by our tests."], "structure": {"cell": {"a": 5.381, "b": 6.982, "c": 10.35, "alpha": 97.6, "beta": 101.93, "gamma": 110.14}, "sites": [["Mg", "1a", 0, 0, 0], ["Al", "1f", 0.5, 0, 0.5], ["Al", "1h", 0.5, 0.5, 0.5], ["H", "2i", 0.0628, 0.585, 0.2588], ["H", "2i", 0.0933, 0.6492, 0.8193], ["H", "2i", 0.183, 0.671, 0.5124], ["H", "2i", 0.1927, 0.3955, 0.9492], ["H", "2i", 0.3147, 0.9426, 0.2046], ["H", "2i", 0.3141, 0.4046, 0.1014], ["H", "2i", 0.3403, 0.5037, 0.722], ["H", "2i", 0.4158, 0.3127, 0.6751], ["H", "2i", 0.4743, 0.9974, 0.8804], ["As", "2i", 0.0169, 0.9268, 0.6664], ["O", "2i", 0.1055, 0.5103, 0.8069], ["O", "2i", 0.1033, 0.9052, 0.828], ["O", "2i", 0.1295, 0.3134, 0.4366], ["O", "2i", 0.1876, 0.9356, 0.3496], ["O", "2i", 0.2441, 0.3139, 0.0121], ["O", "2i", 0.3095, 0.061, 0.6272], ["O", "2i", 0.329, 0.9547, 0.113], ["O", "2i", 0.3731, 0.7157, 0.5085], ["O", "2i", 0.4808, 0.4686, 0.6866]], "relaxed_in": "r²SCAN", "starting_structure": "a measured one from the Crystallography Open Database"}, "values": {"electron_mass_mₑ": 0.52, "electron_masses_by_direction_mₑ": {"at 15° from a": 0.47, "at 20° from the normal to the ac plane": 0.52, "normal to the ab plane": 0.58}, "electron_density_of_states_mass_mₑ": 0.51, "effective_density_of_conduction_states_at_300_K_per_cm3": 9.2e+18, "conduction_bottom_at": "Γ", "distance_to_the_next_conduction_band_eV": 1.2, "hole_mass_mₑ": 6.7, "hole_masses_by_direction_mₑ": {"at 12° from a": 3.5, "at 9° from b": 7.8, "at 4° from the normal to the ab plane": 27}, "hole_density_of_states_mass_mₑ": 5.9, "effective_density_of_valence_states_at_300_K_per_cm3": 3.6e+20, "valence_top_at": "zone-boundary point k = (0, 0.5, −0.5)", "distance_to_the_next_valence_band_eV": 0.15}, "ground_state": {"method": "r²SCAN", "program": "dft", "energy_above_hull_meV_per_atom": 0, "magnetic_order": "none"}, "run_times": {"this_property": ["r²SCAN single point with band energies, 5 runs (41 atoms, 30 k-points): from 15 s (bands at 82 k-points) to 30 s (bands at 320 k-points) on 16 vCPUs (AMD EPYC), summing to 2.0 min.", "BoltzTraP2, band interpolation and Boltzmann transport (41 atoms, 6 bands, 556 irreducible k-points): 7 s on 4 vCPUs (Intel Xeon).", "Together these used 32 vCPU-minutes."]}}